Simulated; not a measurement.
{"formula": "Tl2S", "space_group": "R3", "property": "relaxed structure and ground state", "method": {"name": "AM05", "program": "VASP 6.6.1", "in_general": "The crystal is relaxed with density functional theory in VASP, a plane-wave PAW code, using AM05, a GGA functional, with spin. DFT starts from a learned potential's guess (PET-MAD or PET-OMat) where that lies near the starting structure, and from the starting structure too where the guess goes far. A few collinear magnetic orders are tried wherever a moment survives, and the relaxation keeps the starting symmetry unless such an order lowers it. All this is at 0 K, for perfectly ordered crystals, without zero-point energy, spin–orbit coupling, a Hubbard U or long-range dispersion forces. VASP gives the energies, forces and stresses, and our own optimiser moves the atoms and the cell, with the stress corrected for the finite cutoff.", "caveats": ["Spin–orbit coupling, which is left out, may narrow or close this gap. In our tests on 202 insulators with thallium, pooled over methods from PBE and r²SCAN to hybrids and G₀W₀, it took 0.15 eV off the gap in the median, and up to 1.0."]}, "structure": {"cell": {"a": 12.285, "c": 18.589}, "sites": [["Tl", "9b", 0.0835, 0.8721, 0], ["Tl", "9b", 0.0982, 0.5657, 0.9878], ["Tl", "9b", 0.1013, 0.571, 0.3218], ["Tl", "9b", 0.1997, 0.4321, 0.8432], ["Tl", "9b", 0.2138, 0.085, 0.8325], ["Tl", "9b", 0.2107, 0.0855, 0.4973], ["S", "3a", 0, 0, 0.1006], ["S", "3a", 0, 0, 0.3961], ["S", "3a", 0, 0, 0.7342], ["S", "9b", 0.0018, 0.6633, 0.1041], ["S", "9b", 0.0042, 0.3379, 0.7273]], "relaxed_in": "AM05", "starting_structure": "a measured one from the Crystallography Open Database", "before_relaxation": {"space_group": "R3", "cell": {"a": 12.15, "c": 18.19}, "sites": [["Tl", "9b", 0.0773, 0.8743, 0], ["Tl", "9b", 0.0935, 0.562, 0.9812], ["Tl", "9b", 0.0948, 0.5679, 0.3122], ["Tl", "9b", 0.1986, 0.426, 0.8494], ["Tl", "9b", 0.2045, 0.0791, 0.8298], ["Tl", "9b", 0.2066, 0.0821, 0.496], ["S", "3a", 0, 0, 0.1146], ["S", "3a", 0, 0, 0.3859], ["S", "3a", 0, 0, 0.7187], ["S", "9b", 0.0025, 0.663, 0.105], ["S", "9b", 0.0099, 0.3425, 0.7248]]}}, "values": {"volume_Å3_per_atom": 29.99, "density_g_per_cm3": 8.13, "band_gap_eV": 0.78, "least_direct_gap_eV": 1.02, "magnetic_order": "none"}, "measured": ["Measured at an unlisted temperature: a = 12.150 Å and c = 18.190 Å (Giester et al., Journal of Solid State Chemistry, 2002; COD 9012277). The relaxed volume is 4.5% larger. In the measured cell, the relaxed fractional coordinates put every atom within 0.30 Å of its measured place. One Tl atom's 2 nearest Tl in the measured crystal lie at a mean of 3.49 Å, and in the relaxed one the same atoms lie at a mean of 3.68 Å. Either the calculation or the measurement may be at fault, since published coordinates are often much less sure than the cell."], "notes_on_the_results": {"notes": ["Relaxed Tl₂S: space group R3, 27 atoms in the primitive cell, 29.99 Å³ per atom, 8.13 g/cm³", "Neighbours: Tl1 and Tl5 have 3 S at 2.84 to 2.97 Å and 1 Tl at 3.62 Å [TlS₃, with angles of 89, 91 and 92°]. Tl2 has 3 S (2 at 2.87 and 1 at 2.99 Å) and 5 Tl at 3.62 to 3.86 Å. Tl3 has 3 S (1 at 2.87, 1 at 2.88 and 1 at 3.01 Å) and 2 Tl at 3.62 Å [TlS₃, with angles of 89, 91 and 92°]. Tl4 has 3 S (2 at 2.87 and 1 at 2.99 Å) and 4 Tl at 3.62 to 3.77 Å. Tl6 has 3 S (1 at 2.85 and 2 at 2.94 Å) [TlS₃ trigonal pyramid]. S1, S2, S3, S4 and S5 have 6 Tl at 2.84 to 3.01 Å [STl₆ octahedron, angles 74 to 106°].", "The strongest bonds, judged by their lengths, form layers, and the shortest contact between those is Tl–Tl at 3.67 Å.", "DFT ends in this structure both from the starting structure and from a learned potential's guess.", "Elemental S couldn't be calculated in AM05, so there is no formation energy.", "Magnetism: no moments survive from a start with parallel spins.", "Band gap (AM05): 0.78 eV, indirect, from Γ to the zone-boundary point k = (0, 0.5, 1). The least direct gap is 1.02 eV, at a point near k = (0.02, 0.2, 0.36). Spin–orbit coupling, which is left out, may narrow or close this gap. In our tests on 202 insulators with thallium, pooled over methods from PBE and r²SCAN to hybrids and G₀W₀, it took 0.15 eV off the gap in the median, and up to 1.0. Here k is in the reciprocal axes of the conventional cell."]}, "run_times": {"this_calculation": ["The learned potential PET-MAD, first guess at the structure, which DFT may not use (27 atoms): 13 s on 4 vCPUs (AMD EPYC).", "VASP, AM05 single point, 2 runs (27 atoms, 9 k-points, spin-polarised, light settings): 1.7 to 2.2 min each on 32 vCPUs.", "The learned potential PET-OMat, finite-difference Hessian to precondition DFT's relaxation, 5 runs (27 atoms): 12 to 20 s each on 4 vCPUs (AMD EPYC), summing to 83 s.", "VASP, AM05 relaxation, 5 runs (27 atoms): from 4.6 min (9 k-points, 5 steps) to 13 min (3×3×3 k-mesh, 5 steps) on 32 vCPUs, summing to 42 min.", "VASP, AM05 single point with band energies (27 atoms, 32 k-points, bands at 140 k-points): 26 min on 32 vCPUs (AMD EPYC).", "Together these used 38 vCPU-hours."]}}